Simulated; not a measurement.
{"subject": "Diffusion of one Co adatom on Cu(111) with Bi in a quarter of its top layer", "series": ["Adatoms on Cu(111) with Bi in a quarter of its top layer, in which the adatom changes", "Co adatoms on Cu(111), with a solute in a quarter of its top layer, in which the solute changes"], "substrate": "The cell has Bi₄Cu₆₀ and one adatom, in 10.07 × 10.07 Å at 60°, and is 21.7 Å high. It was cut from the fcc crystal (a = 3.561 Å in r²SCAN+rVV10), with close-packed rows along x, and its lowest 32 atoms are held. The added element's arrangement is a chosen model, p(2×2), and wasn't compared with others, such as mixed, clustered or misfitted ones. The clean slab was relaxed in each semilocal method, also from one random shake, which found nothing lower by over 0.02 eV. No other reconstruction was tried, whatever the real face does.", "method": {"r²SCAN+rVV10": "Plane-wave PAW in the DFT code, with a cutoff of 510 eV (the middle of a smooth one), 3 × 3 k-points centred on Γ, Gaussian smearing of 0.15 eV extrapolated to zero, and a dipole correction. Spin is collinear, with a free moment. Each site and saddle is converged to 0.03 eV/Å on DFT's own forces, and each saddle's DFT curvature along its path is negative or nearly zero, unless a doubt says otherwise. Forces had an SCF tolerance of 1e-6 eV an atom, which is looser than the default. Each energy had the default, and the program's search for lower electronic states.", "PBEsol": "Converged in the same way at its own lattice constant (+0.1%), with a cutoff of 420 eV. Its points began at r²SCAN+rVV10's, and it had no search of its own for other sites or paths.", "RPBE": "Converged in the same way at its own lattice constant (+3.2%), with a cutoff of 420 eV. Its points began at r²SCAN+rVV10's, and it had no search of its own for other sites or paths.", "search": "The learned potential PET-OMat-S v1.0.0, corrected to this case's 31 r²SCAN+rVV10 points, proposed the structures. From 10 unlike places it found 2 sites and traced 1 path between sites, and 5 exchanges with one surface atom, of which DFT followed the lowest if it came within about 0.6 eV of the hops. Every energy here is DFT's, but which sites a saddle joins, and the stability of each point in other directions, rest on that corrected potential.", "left_out": "The energies have no zero-point or thermal part, and no spin–orbit coupling. The cell is neutral, and the surface has no defects but those named."}, "known_errors": ["No measurement on a strained, capped, alloyed or partly covered metal was compared. Against 87 measured barriers on flat faces, mostly of metals, r²SCAN+rVV10's median error is 26% (0.08 eV), more often too high than too low, which misses our mark of 20%. Between cases that share an adatom or a substrate and differ by over 0.1 eV, it has the right order in 169 of 186 pairs, with a mean error of 47% of the mean difference. The measurements have errors too, and those of different laboratories sometimes differ severalfold. On the 67 that all three have, the median errors are 25% in r²SCAN+rVV10, 26% in PBEsol and 19% in RPBE.", "Against 26 measured adsorption energies of metal atoms, nearly all on metals, r²SCAN+rVV10's median error is 26% (0.53 eV; always guessing the measured median gives 15%), and it binds too strongly in 21. That misses our mark of 10%.", "A harder search from other starts, begun on another potential, was made for 24 random cases of this sort. It changed none of 31 barriers by over 0.03 eV, and 2 more had a value in only one of the searches. Rearranged structures are only met by chance, and it met one over 0.1 eV below the usual search's lowest in 1 of those cases. In one its lowest site was 1.6 eV (20%) higher.", "In 15 random cases on flat metals, two more layers with a finer k-mesh and more vacuum changed barriers by a mean of 0.01 eV (2% of their mean size) and at most 0.03 eV, and adsorption energies by a mean of 0.04 eV (1% or less of their mean size) and at most 0.14 eV. In 1 case the larger cell gave no barrier. In one more the two cells' lowest sites were unlike structures, 2.8 eV apart.", "In 11 random cases on flat metals, a wider cell changed barriers by a mean of 0.01 eV (3% of their mean size) and at most 0.07 eV, and adsorption energies by a mean of 0.04 eV (1% of their mean size) and at most 0.11 eV. In one more the two cells' lowest sites were unlike structures, 1.1 eV apart."], "meanings": "An adsorption energy is from the clean slab and the free atom, and is negative where the atom binds. A barrier for hopping is the highest saddle on the lowest route that was found from the adatom's lowest site to a copy of it, less that site's energy. A structure counts as rearranged, and not as a site, if an atom of the slab has left its place, or if the adatom lies over 2 Å below where it would touch the slab from above (by covalent radii). In an exchange the adatom takes a surface atom's place, and that atom becomes the adatom. Its barrier also counts from the lowest site.", "energies_eV": {"barrier for hopping, in the easiest direction": {"r²SCAN+rVV10": 0.486, "PBEsol": 0.516, "RPBE": 0.456}, "barrier for exchange with a surface atom": {"r²SCAN+rVV10": 0.776, "PBEsol": 0.792, "RPBE": 0.616}, "adsorption energy": {"r²SCAN+rVV10": -3.08, "PBEsol": -3.466, "RPBE": -2.395}, "energy after an exchange, from the adatom's lowest site": {"r²SCAN+rVV10": -0.979}}, "agreement_between_methods": ["The barrier for hopping spans 0.060 eV among these 3 methods, or 12% of their mean size.", "The adsorption energy spans 1.071 eV among these 3 methods, or 36% of their mean size.", "Of the easiest hop and exchange, the easiest hop is lower in r²SCAN+rVV10, PBEsol and RPBE.", "They agree on the sign of each energy that more than one of them gives."], "rates_per_second": {"about": "At 25, 100, 250 and 400 °C, for crossing one copy of that saddle from the site that its barrier counts from, by transition-state theory with no tunnelling or recrossing. Every method takes r²SCAN+rVV10's prefactors, which treat the adatom alone, on a held slab, as a quantum harmonic oscillator. The prefactors haven't been checked against measurements, and an error of 0.1 eV in a barrier changes a rate 49-fold at 25 °C and 5.6-fold at 400 °C.", "hopping, in the easiest direction": {"prefactor": "2.7e12, 2.7e12, 2.7e12, 2.7e12 (from vibrations of 3.5, 3.5 and 5.6 THz at the site, and 4.4 and 6.0 THz across the saddle)", "r²SCAN+rVV10": "1.6e4, 7.3e5, 5.5e7, 6.1e8", "PBEsol": "5.1e3, 2.9e5, 2.8e7, 3.6e8", "RPBE": "5.2e4, 1.8e6, 1.1e8, 1.0e9", "fastest_over_slowest": "10, 6.5, 3.8, 2.8"}, "exchange with a surface atom": {"prefactor": "2.7e12, 2.7e12, 2.7e12, 2.7e12 (assumed to be that for hopping in the easiest direction, so these rates may be tenfold off or more)", "r²SCAN+rVV10": "2.0e-1, 8.8e1, 8.9e4, 4.1e6", "PBEsol": "1.1e-1, 5.4e1, 6.2e4, 3.1e6", "RPBE": "1.0e2, 1.3e4, 3.1e6, 6.5e7", "fastest_over_slowest": "9.4e2, 2.4e2, 50, 21"}}, "routes_in_r²SCAN+rVV10": {"barrier for hopping, in the easiest direction": "Routes of this height span the whole plane. On the corrected potential one of them has 2 moves, of 2.9 and 2.9 Å, and advances by (-5.0, 0.0) Å.", "barrier for exchange with a surface atom": "On the corrected potential the Bi atom that is pushed out ends 4.0 Å from where the adatom was."}, "sites_and_saddles_in_r²SCAN+rVV10": {"lowest site": {"place": "an fcc hollow (above no atom of the second layer)", "nearest_neighbours_A": "3 Cu at 2.41, 3 Bi at 2.95", "height_over_the_clean_slab's_outermost_atom_A": 0.84, "most_displaced_atom_of_the_slab": "Bi, by 0.21 Å", "adatom's_Bader_charge_e": 0.2, "adatom's_Hirshfeld_moment_muB": 2.06, "cell's_moment_muB": 2.25, "change_in_the_work_function_eV": -0.11, "atoms_around_the_adatom_A": "Co 0.00 0.00 0.00; Cu -1.28 -0.74 -1.90; Cu 0.00 1.48 -1.90; Cu 1.28 -0.74 -1.90; Bi -2.50 1.44 -0.63; Bi 0.00 -2.88 -0.64; Bi 2.50 1.44 -0.64; Cu -1.27 0.74 -3.88; Cu 0.00 -1.47 -3.88; Cu 1.28 0.74 -3.88"}, "saddle of the hop": {"energy_over_the_lowest_site_eV": 0.486, "place": "0.2 Å from the site atop an atom", "nearest_neighbours_A": "1 Cu at 2.24, 1 Bi at 2.65, 1 Bi at 2.77", "height_over_the_clean_slab's_outermost_atom_A": 0.92, "most_displaced_atom_of_the_slab": "Bi, by 0.53 Å", "adatom's_Bader_charge_e": 0.23, "adatom's_Hirshfeld_moment_muB": 2.04, "cell's_moment_muB": 2.09, "change_in_the_work_function_eV": -0.02, "adatom's_rough_share_of_the_motion_along_the_path": 0.94, "atoms_around_the_adatom_A": "Co 0.00 0.00 0.00; Cu 0.35 0.02 -2.22; Bi -2.60 0.02 -0.48; Bi 2.71 0.03 -0.58; Cu -1.10 -1.96 -1.83; Cu -1.09 2.00 -1.84; Cu 1.48 -2.11 -1.90; Cu 1.46 2.17 -1.91; Cu -1.09 -0.70 -3.98"}, "saddle of the exchange": {"energy_over_the_lowest_site_eV": 0.776, "nearest_neighbours_A": "1 Cu at 2.31, 1 Cu at 2.32, 1 Bi at 2.50", "height_over_the_clean_slab's_outermost_atom_A": 0.48, "most_displaced_atom_of_the_slab": "Bi, by 1.53 Å, with its neighbours 1 Co at 2.50, 1 Cu at 2.62, 1 Cu at 2.64 Å", "adatom's_Bader_charge_e": 0.16, "adatom's_Hirshfeld_moment_muB": 2.02, "cell's_moment_muB": 2.02, "change_in_the_work_function_eV": 0.16, "adatom's_rough_share_of_the_motion_along_the_path": 0.65, "atoms_around_the_adatom_A": "Co 0.00 0.00 0.00; Cu -1.29 1.01 -1.63; Cu 1.33 1.00 -1.61; Bi 0.06 -2.45 0.49; Cu -2.18 -1.25 -1.35; Cu 2.24 -1.26 -1.34; Cu 0.03 3.10 -1.49; Cu 0.03 0.15 -3.52; Bi -2.48 3.04 -0.36; Bi 2.55 3.04 -0.38; Cu -1.23 -3.51 -1.55; Cu 1.30 -3.53 -1.56; Cu -3.73 0.87 -1.51; Cu 3.79 0.87 -1.51"}, "end of the exchange": {"energy_over_the_lowest_site_eV": -0.979, "nearest_neighbours_A": "1 Cu at 2.41, 4 Cu at 2.44, 1 Cu at 2.46, 1 Cu at 2.47, 1 Bi at 2.48, 1 Cu at 2.56, 1 Cu at 2.57", "height_over_the_clean_slab's_outermost_atom_A": -1.14, "most_displaced_atom_of_the_slab": "Bi, by 1.50 Å, with its neighbours 1 Co at 2.48, 1 Cu at 2.70, 1 Cu at 2.71 Å", "adatom's_Bader_charge_e": 0.05, "adatom's_Hirshfeld_moment_muB": 1.71, "cell's_moment_muB": 1.78, "change_in_the_work_function_eV": 0.15, "atoms_around_the_adatom_A": "Co 0.00 0.00 0.00; Cu 0.00 1.42 -1.95; Cu 1.27 -0.79 -1.92; Cu -1.27 -0.79 -1.92; Cu 1.24 2.10 0.12; Cu -1.24 2.10 0.13; Cu -2.46 -0.06 0.19; Cu 2.46 -0.06 0.19; Bi -0.03 -1.08 2.24; Cu 1.26 -2.23 0.15; Cu -1.27 -2.24 0.14; Cu 2.51 1.39 -1.90; Cu -2.51 1.39 -1.90; Cu 0.00 -2.95 -1.91; Cu 1.26 0.67 -3.94; Cu -1.26 0.67 -3.94"}, "other site 1": {"energy_over_the_lowest_site_eV": 0.004, "place": "an hcp hollow (above an atom of the second layer)", "nearest_neighbours_A": "3 Cu at 2.42, 3 Bi at 2.95", "height_over_the_clean_slab's_outermost_atom_A": 0.84, "most_displaced_atom_of_the_slab": "Bi, by 0.21 Å", "adatom's_Bader_charge_e": 0.2, "adatom's_Hirshfeld_moment_muB": 2.05, "cell's_moment_muB": 2.21, "change_in_the_work_function_eV": -0.09, "atoms_around_the_adatom_A": "Co 0.00 0.00 0.00; Cu 1.29 0.74 -1.91; Cu 0.00 -1.49 -1.91; Cu -1.29 0.74 -1.91; Bi 2.49 -1.44 -0.63; Bi -2.49 -1.44 -0.63; Bi 0.00 2.88 -0.63; Cu 0.00 0.00 -3.92"}}, "clean_surface": {"work_function_eV": {"r²SCAN+rVV10": 4.06, "PBEsol": 3.99, "RPBE": 3.81}}, "free_atom": {"moment_muB": {"r²SCAN+rVV10": 3.0, "PBEsol": 3.0, "RPBE": 3.0}}, "run_times": ["r²SCAN+rVV10 relaxation of a bulk metal in the DFT code (1 atoms): 8 s on 8 vCPUs (AMD EPYC).", "r²SCAN+rVV10 relaxation of a clean slab (64 atoms): 312 s on 16 vCPUs (AMD EPYC).", "search for sites and paths on the learned potential PET-OMat-S v1.0.0 (65 atoms): 111 s on 8 vCPUs (Intel Xeon).", "r²SCAN+rVV10 single points that steer the search in the DFT code, 7 runs (65 atoms): 15 to 39 s each on one H100.", "search for sites and paths on the learned potential PET-OMat-S v1.0.0, corrected to the DFT points so far, 3 runs (65 atoms): 250 to 336 s each on 8 vCPUs (AMD EPYC).", "r²SCAN+rVV10 points that settle a minimum, and its search for lower states, in the DFT code, 3 runs (65 atoms): 32 to 37 s each on one H100.", "r²SCAN+rVV10 points that settle a saddle, and its search for lower states, in the DFT code, 3 runs (65 atoms): 56 to 120 s each on one H100.", "r²SCAN+rVV10 single point of a clean slab, with the search for lower states, in the DFT code (64 atoms): 31 s on one H100.", "r²SCAN+rVV10 states of a free atom in the DFT code (1 atoms): 152 s on 8 vCPUs (AMD EPYC).", "r²SCAN+rVV10 single points for the adatom's vibrations in the DFT code, 2 runs (65 atoms): 47 to 59 s each on one H100.", "PBEsol relaxation of a bulk metal in the DFT code (1 atoms): 7 s on 8 vCPUs (AMD EPYC).", "PBEsol relaxation of a clean slab, 2 runs (64 atoms): 27 to 237 s each on 16 vCPUs (AMD EPYC).", "PBEsol single point of a clean slab, with the search for lower states, in the DFT code (64 atoms): 233 s on 16 vCPUs (AMD EPYC).", "PBEsol states of a free atom in the DFT code (1 atoms): 26 s on 8 vCPUs (AMD EPYC).", "PBEsol points that settle a minimum, and its search for lower states, in the DFT code, 2 runs (65 atoms): 32 to 35 s each on one H100.", "PBEsol points that settle a saddle, and its search for lower states, in the DFT code, 2 runs (65 atoms): 51 to 52 s each on one H100.", "RPBE relaxation of a bulk metal in the DFT code (1 atoms): 6 s on 8 vCPUs (AMD EPYC).", "RPBE relaxation of a clean slab, 2 runs (64 atoms): 33 to 315 s each on 16 vCPUs (AMD EPYC).", "RPBE single point of a clean slab, with the search for lower states, in the DFT code (64 atoms): 286 s on 16 vCPUs (AMD EPYC).", "RPBE states of a free atom in the DFT code (1 atoms): 30 s on 8 vCPUs (AMD EPYC).", "RPBE points that settle a minimum, and its search for lower states, in the DFT code, 2 runs (65 atoms): 27 to 29 s each on one H100.", "RPBE points that settle a saddle, and its search for lower states, in the DFT code, 2 runs (65 atoms): 49 to 85 s each on one H100."]}